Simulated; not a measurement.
{"formula": "ScGa3N4", "space_group": "Cm", "property": "self-trapping of a carrier as a small polaron", "of": {"carrier": "hole"}, "method": {"name": "r²SCAN supercell at one k-point, searched from several distortions in PBEsol, with the carrier's self-interaction avoided by taking its energy from an orbital of the distorted, neutral cell and its forces from a run with a twentieth of it, and corrected for the cell's size", "program": "VASP 6.6.1, with our DFT code for the permittivities, and pydefect 0.10.1 for the correction", "known_error": "In 34 cases in oxides and halides, of which only three were free holes, it agreed with measurement on whether a carrier traps itself."}, "notes": ["A starting distortion around a single atom was calculated for N, and for no other element. A lower state may have been missed, since the starting structures covered three of the four sites of N.", "Only a few of the crystal's bonds and sites were distorted, so a trap elsewhere isn't ruled out.", "The remaining notes are on the crystal's structure and ground state.", "The gap in r²SCAN is typically 20 to 30% too narrow, by our tests."], "caution": "Some of these results are doubtful; see the notes after them.", "structure": {"cell": {"a": 11.922, "b": 3.263, "c": 5.664, "beta": 118.33}, "sites": [["Sc", "2a", 0, 0, 0], ["Ga", "2a", 0.2433, 0, 0.9038], ["Ga", "2a", 0.4974, 0, 0.4916], ["Ga", "2a", 0.7493, 0, 0.4161], ["N", "2a", 0.057, 0, 0.7067], ["N", "2a", 0.3067, 0, 0.3015], ["N", "2a", 0.5645, 0, 0.242], ["N", "2a", 0.8014, 0, 0.8011]], "relaxed_in": "r²SCAN", "starting_structure": "an ordered model of a disordered alloy, made by putting other elements into a structure from the Materials Project or the Crystallography Open Database and relaxing it with the learned potential PET-OMat"}, "values": {"trapping_energy_eV": 0.0}, "ground_state": {"method": "r²SCAN", "program": "our DFT code", "energy_above_hull_meV_per_atom": 135, "magnetic_order": "none"}, "notes_on_the_results": {"notes": ["The supercell has 72 atoms, and its images lie 9.8 Å apart. In that cell, at one mean-value k-point, away from Γ, VASP relaxed three starting distortions with PBEsol, and then with r²SCAN the two lowest that stayed localised and the likeliest that didn't. In r²SCAN, at that k-point, the undistorted cell's highest filled orbital is 71% on N, 21% on Ga and 8% on Sc, counting only what lies within spheres about the atoms.", "No self-trapped hole was found. Held on a single N (one with 3 Ga and 1 Sc neighbours), it costs 0.01 eV more than a free hole at the valence-band top, and is on the verge of spreading out. So the trapping energy is given as 0, though that cost is within this method's error. A large polaron, wider than the cell, isn't ruled out."]}, "run_times": {"this_property": ["Our DFT code, r²SCAN single point (8 atoms, 96 k-points): 5 s on 4 vCPUs (Intel Xeon 6975P-C).", "Our DFT code, r²SCAN DFPT Γ-point phonons, permittivity and Born charges with their ground state (8 atoms, 160 k-points, further k-points of its own for the field's response): 17 s on 16 vCPUs (AMD EPYC).", "pydefect, finite-size charge corrections, 5 runs: 2 to 4 s each on 4 vCPUs (AMD EPYC), summing to 13 s."]}}